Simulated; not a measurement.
{"formula": "RbInS2", "space_group": "C2/c", "property": "the band gap in LAK, TASK, mTASK or HLE17, semilocal stand-ins for a hybrid", "method": {"name": "a meta-GGA made for gaps, starting from the crystal as relaxed in r²SCAN+rVV10", "program": "VASP 6.6.1", "settings": {"functional": "TASK"}, "run_in": "TASK", "in_general": "Each meta-GGA is self-consistent on the ground state's structure and magnetic order, without spin–orbit coupling. Against measured gaps, our mean signed errors for s–p semiconductors and for insulators over 4.5 eV were: TASK +0.1 and −0.5 eV, mTASK +0.4 and +0.5, LAK −0.2 and −2.4, HLE17 −0.3 and −1.7, and r²SCAN −0.6 and −2.5. All were low for oxides with empty d shells, and TASK averaged −0.7 in oxides and fluorides. VASP gives the levels, and our own scripts find the band edges. Any check in GPAW calls Libxc through a wrapper of our own for LAK and HLE17, and makes some of its PAW files afresh."}, "structure": {"cell": {"a": 11.079, "b": 11.079, "c": 15.595, "beta": 100.26}, "sites": [["Rb", "8f", 0.035, 0.1876, 0.3874], ["Rb", "8f", 0.2156, 0.4384, 0.1133], ["In", "8f", 0.1017, 0.1882, 0.6594], ["In", "8f", 0.1469, 0.4367, 0.8408], ["S", "4e", 0, 0.428, 0.25], ["S", "4e", 0, 0.9471, 0.25], ["S", "8f", 0.0467, 0.3129, 0.9391], ["S", "8f", 0.2031, 0.0627, 0.5623], ["S", "8f", 0.2404, 0.1878, 0.2495]], "relaxed_in": "r²SCAN+rVV10", "starting_structure": "a measured one from the Crystallography Open Database"}, "values": {"band_gap_in_TASK_in_eV": 3.84, "excess_of_the_least_direct_gap_over_the_band_gap_in_TASK_in_eV": 0}, "notes_on_the_results": {"notes": ["Band gap in TASK, by VASP, on the structure that r²SCAN+rVV10 gave: 3.84 eV, direct, at Γ.", "Band gap in r²SCAN+rVV10 itself, by our DFT code in the ground state: 2.69 eV, direct, at Γ."]}, "run_times": {"this_calculation": ["VASP, TASK ground state and band-edge search (32 atoms, 12 k-points): 2.0 h on 16 vCPUs (Intel Xeon)."]}}